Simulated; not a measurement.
{"formula": "NaB(OH)4", "space_group": "P2_12_12_1", "property": "spin–orbit splittings at the band edges", "method": {"name": "r²SCAN with spin–orbit coupling", "program": "dft", "known_error": "In our tests on 11 semiconductors with no atom heavier than tellurium, r²SCAN's split-off energies were typically 5% under the measured ones (in Carrier and Wei, arXiv:cond-mat/0403409), while its gaps are usually too narrow, and its spin splittings have had only one test against measurement (Sakano et al., arXiv:1205.3005)."}, "notes": ["The bands, and so the gap, were made self-consistent with spin–orbit coupling, with no atom moved.", "Coordinates of k are in the reciprocal axes of the conventional cell.", "The remaining notes are on the crystal's structure and ground state.", "The gap in r²SCAN is typically 20 to 30% too narrow, by our tests."], "structure": {"cell": {"a": 5.328, "b": 6.484, "c": 9.432}, "sites": [["Na", "4a", 0.0433, 0.2206, 0.2286], ["H", "4a", 0.0053, 0.7311, 0.7836], ["H", "4a", 0.1578, 0.2174, 0.9377], ["H", "4a", 0.1799, 0.8985, 1.0018], ["H", "4a", 0.2166, 0.445, 0.5932], ["B", "4a", 0.0234, 0.5092, 0.9399], ["O", "4a", 0.1025, 0.7009, 0.8699], ["O", "4a", 0.1089, 0.5157, 0.0893], ["O", "4a", 0.1341, 0.3279, 0.8681], ["O", "4a", 0.2467, 0.0108, 0.0599]], "relaxed_in": "r²SCAN", "starting_structure": "a calculated one from the Open Quantum Materials Database"}, "values": {"r²SCAN_gap_without_the_coupling_eV": 5.94, "r²SCAN_gap_with_the_coupling_eV": 5.94, "valence_top_at": "near k = (0.29, 0, 0.33)", "conduction_bottom_at": "Γ", "valence_spin_splitting_meV": 1, "conduction_spin_splitting_meV": 0, "conduction_spin_splitting_coefficient_α_eV_Å": "under 0.05"}, "ground_state": {"method": "r²SCAN", "program": "dft", "energy_above_hull_meV_per_atom": 0, "magnetic_order": "none"}, "notes_on_the_results": {"notes": ["Without the coupling, neither edge is a threefold level that lies clear of the other bands, so no split-off energy is given.", "Spins at the valence edge: the band's two branches lie 1.3 meV apart. The edge is a valley away from the k-points at which time reversal makes them meet, so it has no linear coefficient.", "Spins at the conduction edge: the band's two branches lie within 1 meV of each other. Near Γ they have no splitting that is linear in k, or one with a coefficient under 0.05 eV Å."]}, "run_times": {"this_property": ["r²SCAN+SOC single point with band energies (40 atoms, 36 k-points, with a search for the band edges over many further k-points): 80 s on 16 vCPUs (AMD EPYC)."]}}